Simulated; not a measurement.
{"formula": "Nb4Ru4Ir5", "space_group": "I4/m", "property": "optical response and colour of a metal", "method": {"name": "r²SCAN", "program": "dft", "known_error": "In our tests on 21 metals, its reflectance near 633 nm missed the measured one by 4 percentage points in the median, but by 19 to 28 in copper, TiN and AuAl₂, and in an earlier test by 38 in VN."}, "notes": ["The spectrum is that of independent particles, without local fields or spin–orbit coupling. The free electrons' damping isn't calculated, but taken as 0.1 eV. The transitions between bands are smeared by 0.1 eV, and their lifetimes, which would smooth peaks and dips, are left out.", "A reflectance is a flat surface's at normal incidence, and the colour is that of its mirror reflection in daylight. They and ε are means over polarisations. The film is free-standing and has that mean ε, and the sunlight is AM1.5G. The sphere is far smaller than the wavelength, and a value for a range is a mean over photon energy.", "The lowest plasmon is taken as the first energy at which ε₁ rises through zero with an ε₂ under 2, or under 5 if that zero is sharp. The strongest peak of energy loss can lie far higher. Over 8 eV ε₁ often grazes zero, so the plasmon can be many eV wide, and another zero could have counted. Its energy hasn't been tested against measurement."], "structure": {"cell": {"a": 10.039, "c": 3.89}, "sites": [["Nb", "8h", 0.1367, 0.2307, 0], ["Ru", "8h", 0.0768, 0.6057, 0], ["Ir", "2a", 0, 0, 0], ["Ir", "8h", 0.3081, 0.4569, 0]], "relaxed_in": "r²SCAN", "starting_structure": "a calculated one from the Alexandria database"}, "values": {"unscreened_plasma_energy_of_free_electrons_eV": 3.41, "least_unscreened_plasma_energy_over_polarisations_eV": 2.93, "polarisation_of_plasmon_and_onset": "along c", "lowest_plasmon_eV": 13.41, "interband_onset_eV": null, "reflectance_percent": {"450 nm": 63, "550 nm": 63, "633 nm": 63, "650 nm": 64}, "permittivity_at_633_nm": {"ε1": 5.4, "ε2": 42}, "interband_ε2": {"0.5 eV": 106, "0.75 eV": 66, "1 eV": 56, "1.25 eV": 45, "1.5 eV": 43, "2 eV": 41, "3 eV": 30, "5 eV": 13}, "colour_CIELAB": {"L*": 83, "a*": -1, "b*": 0, "C*": 1}, "sunlight_absorbed_by_an_opaque_piece_percent": 35, "daylight_through_a_10_nm_film_percent": 9, "width_of_hyperbolic_range_eV": 0.0, "absorption_of_a_small_sphere_in_water_um2_per_um3": {"400 to 700 nm": 7.2, "700 to 1350 nm": 2.8}, "mean_interband_ε2_from_800_to_2500_nm": 58}, "ground_state": {"method": "r²SCAN", "program": "dft", "energy_above_hull_meV_per_atom": 84, "magnetic_order": "none"}, "notes_on_the_results": {"notes": ["The free electrons' plasma energy is 3.41 eV (2.9 across c and 4.2 along c). The plasmon is given for light polarised along c, where the crystal conducts best. That polarisation's ε₁ first rises through zero at 0.81 eV, but with an ε₂ of 61 that is too damped to count as a plasmon. The lowest zero that is sharp, or has little loss, is the plasmon at 13.41 eV.", "For light polarised along c, the ε₂ of the transitions between bands is already over 1 at 0.3 eV, the lowest energy that is looked at, so no onset is given. A clear window, in which it stays under 1 just above the plasmon, is looked for only where the plasmon lies under 5 eV.", "The absorption of a small sphere of it in water has no strong, clear peak between 0.5 and 5 eV, but rises to 32 μm² per μm³ by 5 eV. The sphere's plasmon needs ε₁ near −3.5 and a small ε₂."]}, "run_times": {"this_property": ["r²SCAN single point with independent-particle optics (13 atoms, 324 k-points, 162-point k-mesh for the optics, 227 bands, k·p interpolation between the k-points): 4.5 min on 4 vCPUs (Intel Xeon)."]}}